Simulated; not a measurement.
{"formula": "CaLaBiFeO6", "space_group": "Pc", "property": "lattice thermal conductivity", "of": {"temperature_K": 600}, "method": {"name": "the phonons' Boltzmann equation with three-phonon, four-phonon and isotope scattering but none by electrons or spins, and wave-like tunnelling between branches, on forces from r²SCAN+U", "program": "The DFT code, phono3py 4.13 and FourPhonon 1.3, with our own scripts for the force constants", "known_error": "In our tests near 300 K, some in PBEsol, crystals that were too anharmonic for this method or had imaginary modes came out at 0.3 to 4 times the measured value."}, "notes": ["The crystal is taken as perfectly ordered, and any mixing of its elements on one kind of site, as in a solid solution, would usually lower the conductivity, and greatly if their masses differ widely.", "The forces are those of the ferromagnetic state that was calculated, at 0 K. Heat that the spins carry is left out, and so is their scattering of phonons. That scattering would lower the lattice's part, above all where the spins are disordered. In r²SCAN+U the crystal has no gap, or one of under 0.1 eV. Heat that electrons carry, which is most of a good metal's, is left out, and so is their scattering of phonons. In our test, InAs, InSb and black phosphorus, whose calculated gaps are under 0.1 eV, came within 13% of their measured conductivities. Cu, TiC and θ-TaN came within 15% of the lattice's part in published calculations that have that scattering, but W was 4 times as high. Al was about 2 to 3.5 times as high as published even without it. TiN, HfN, TaC and NbC, which were checked for their high values, were 4 to 9 times as high as published lattice parts.", "The supercells' electrons are smeared by 0.2 eV, which weakens any anomaly that comes from the Fermi surface.", "Wavevectors q are in the reciprocal axes of the conventional cell.", "The vibrations are calculated without spin–orbit coupling, which can shift them with such heavy atoms.", "The remaining notes are on the crystal's structure and ground state.", "r²SCAN+U can choose the wrong magnetic order, or give one to a crystal that really has none."], "caution": "Some of these results are doubtful; see the notes after them.", "values": {"conductivity_W_per_m_K": null}, "structure": {"cell": {"a": 5.639, "b": 5.856, "c": 9.847, "beta": 124.48}, "sites": [["Ca", "2a", 0, 0.1933, 0], ["La", "2a", 0.4695, 0.3031, 0.501], ["Bi", "2a", 0.732, 0.2469, 0.2497], ["Fe", "2a", 0.2333, 0.2488, 0.752], ["O", "2a", -0.0012, 0.4386, 0.8063], ["O", "2a", 0.1057, 0.0339, 0.3119], ["O", "2a", 0.3577, 0.4593, 0.1926], ["O", "2a", 0.4675, 0.0604, 0.6976], ["O", "2a", 0.5825, 0.2893, 0.9878], ["O", "2a", 0.8933, 0.2045, 0.5146]], "relaxed_in": "r²SCAN+U (U = 2.5 eV on Fe)", "starting_structure": "a calculated one from the Alexandria database"}, "ground_state": {"method": "r²SCAN+U", "program": "dft", "energy_above_hull_meV_per_atom": 85, "magnetic_order": "ferromagnetic"}, "notes_on_the_results": {"notes": ["The conductivity isn't settled, since at 600 K the calculated widths of its phonons are on average 11.6% of their frequencies, and we trust this perturbation theory only up to 8%. The fitted force constants give no imaginary phonon.", "The solution itself came to 1.30 W/(m K), as a mean over directions. That and the figures below may be far off, and count as no values. In our tests, crystals that were too anharmonic mostly came out at 0.4 to 0.9 times their measured conductivities, but CuI at 4 times. The force constants were fitted to the forces in 142 randomly displaced supercells, without the long-range forces of Born charges, which need a gap.", "By direction, the solution came to 1.32 W/(m K) along a, 1.24 along b and 1.33 along c.", "The heat capacity is 2.97 MJ/(m³ K). In displacements as large as classical thermal motion's, the cubic forces are 25% of the harmonic ones. The strongest bonds set that figure, which says little of a loosely held atom. Over all the modes, most of which carry little heat, the phonons' widths are on average 11.6% of their frequencies. Four-phonon collisions make 16% of the scattering of those that carry the heat.", "Half of the heat is carried by phonons below 46 cm⁻¹, and nine tenths below 318, in a spectrum that reaches 578 and whose widest gap runs from 497 to 532. Half is carried by free paths of over 7.0 nm, in modes that hold 0.34% of the heat capacity. Half is carried by phonons that are faster than 2.6 km/s, and half by those that live longer than 2.2 ps. These medians follow whichever modes still carry the heat, so more scattering can raise them.", "By frequency, in steps of 50 cm⁻¹ from zero, the shares of the heat are 57, 21, 5, 3, 3, 2, 3 and 4%, with 4% above 400. By branch, counted from the lowest at each wavevector, the first 6 carry 20, 24, 25, 2, 4 and 1%, and the other 54 together 23%.", "These are the 8 modes with the largest shares of the heat on this mesh of 315 wavevectors, each with its number of equivalent wavevectors, its frequency, speed and lifetime, and their joint share: branch 3 at q = (1/9, 0, −1/5), ×2, 43 cm⁻¹, 5.4 km/s, 5.8 ps, 5.2%; branch 3 at q = (1/9, 0, 0), ×2, 44 cm⁻¹, 5.2 km/s, 5.2 ps, 4.7%; branch 3 at q = (0, 1/7, 0), ×2, 46 cm⁻¹, 5.2 km/s, 3.9 ps, 3.9%; branch 3 at q = (0, 0, 1/5), ×2, 45 cm⁻¹, 5.2 km/s, 4.1 ps, 3.7%; branch 2 at q = (1/9, 0, −1/5), ×2, 23 cm⁻¹, 3.0 km/s, 11 ps, 3.0%; branch 2 at q = (0, 1/7, 0), ×2, 26 cm⁻¹, 3.1 km/s, 7.8 ps, 2.9%; branch 3 at q = (1/9, 1/7, −1/5), ×4, 61 cm⁻¹, 4.8 km/s, 2.0 ps, 2.6%; branch 2 at q = (0, 0, 1/5), ×2, 25 cm⁻¹, 3.0 km/s, 7.9 ps, 2.4%. The modes nearest Γ also stand for the longer waves that the mesh misses, so their shares, and those of the lowest frequencies, depend on the mesh. The four-phonon rates are sampled at random, so the lifetime and share of a mode that is scattered mostly that way can be far off.", "It would be 8% higher without four-phonon scattering, the same with one isotope of each element, and the same by relaxation times, which treat every collision as resisting the flow. Tunnelling between modes gives 59% of it, or 0.77 W/(m K), which is left out of the shares of the heat above. Our own correction for the longest sound waves, which phono3py's mesh samples poorly, gives 8% of the conductivity. In grains of 100 nm, whose walls scatter every phonon, it is 1.24 W/(m K), or 95% as much. That includes 0.77 W/(m K) of tunnelling, which was calculated again with the walls' scattering added to the modes' widths. Of the heat in those grains, tunnelling aside, half is carried below 48 cm⁻¹ and nine tenths below 339, and the lowest three branches carry 66%. With tunnelling, the conductivity within such a grain is 1.25 W/(m K) along a, 1.19 along b and 1.26 along c. Tunnelling isn't calculated again for the mean values without four-phonon scattering and with one isotope of each element, but is held at 0.77 W/(m K).", "By the fitted force constants, the lowest optical mode at Γ is 73 cm⁻¹, moving the atoms mostly along a, with 56% of its kinetic energy on Bi, 27% on La and 11% on O; and the lowest mode of the waves that double the cell, at q = (0, 0, 1/2), is 50 cm⁻¹, moving the atoms mostly along a, with 44% of its kinetic energy on Bi, 28% on La and 17% on O. A mode can be low because its atoms are heavy, so these shares needn't show which atom is held most loosely.", "At 600 K its phonons are strongly damped. Heat then also shifts their frequencies, which is left out, and can change the value by a third or more.", "A separate calculation of its harmonic spectrum, by frozen waves, found no imaginary mode at its own wavevectors.", "The remaining notes are on the crystal's structure and ground state.", "The crystal comes out as a metal with its U, which suits insulators: a U favours moments, and an order of charges or orbitals that would open a gap can be missed."]}, "run_times": {"this_property": ["Drawing of randomly displaced supercells: 4 s on 4 vCPUs (AMD EPYC).", "r²SCAN+U single point, 146 runs (spin-polarised): from 45 s (60 atoms, 3×3×3 k-mesh) to 6.2 min (100 atoms, 20 k-points) on 16 vCPUs, summing to 6.4 h.", "phono3py and FourPhonon, phonon Boltzmann transport with three-phonon scattering and randomly sampled four-phonon processes, after a fit of force constants to given forces (20 atoms, 315 three-phonon q-points): 8.4 min on 16 vCPUs (AMD EPYC).", "Together these used 105 vCPU-hours."]}}